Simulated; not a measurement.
{"formula": "NaCuZrSeS2", "space_group": "Cmcm", "property": "band gap", "method": {"name": "HSE06, without phonons or spin–orbit coupling, but for the values that name the coupling", "program": "dft", "known_error": "In our tests on nine compounds of Cu with an early transition metal, HSE06 was usually too wide, by 0.3 eV on average, and in two such oxides of Ag it was within 0.25."}, "notes": ["Coordinates of k are in the reciprocal axes of the conventional cell."], "values": {"band_gap_eV": 1.1, "gap_type": "direct", "valence_top_at": "zone-boundary point k = (0, 1, 0)", "conduction_bottom_at": "zone-boundary point k = (0, 1, 0)", "least_direct_gap_eV": 1.1, "band_gap_with_spin_orbit_eV": 1.1}, "structure": {"cell": {"a": 3.736, "b": 13.276, "c": 10.016}, "sites": [["Na", "4c", 0, 0.2339, 0.25], ["Cu", "4c", 0, 0.5281, 0.25], ["Zr", "4a", 0, 0, 0], ["Se", "4c", 0, 0.9113, 0.25], ["S", "8f", 0, 0.3747, 0.5644]], "relaxed_in": "r²SCAN", "starting_structure": "a calculated one from the Open Quantum Materials Database"}, "ground_state": {"method": "r²SCAN", "program": "dft", "energy_above_hull_meV_per_atom": 8, "band_gap_eV": 0.57, "magnetic_order": "none"}, "notes_on_the_results": {"notes": ["Spin–orbit coupling doesn't change the gap in r²SCAN on this structure, and so is taken not to change HSE06's."]}, "run_times": {"this_property": ["HSE06 single point with band energies (12 atoms, 81 k-points, bands at 5 k-points): 49 s on 16 vCPUs (Intel Xeon).", "r²SCAN+SOC single point with band energies (12 atoms, 81 k-points, with a search for the band edges over many further k-points): 8 s on 16 vCPUs (AMD EPYC).", "Together these used 15 vCPU-minutes.", "Of these, the runs added for a study of the band edges with spin–orbit coupling (methods run: r²SCAN+SOC) used 2.1 vCPU-minutes.", "A calculation may also rest on runs that weren't added for it."]}}